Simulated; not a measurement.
{"material": "amorphous SiO₂/largely crystalline HfO₂ with an oxide layer of 75% Tm and 25% Po", "family": "dipole layers between amorphous silica and largely crystalline hafnia", "design": {"dopant": "Po", "codopant": "Tm", "share": 75}, "added_cations_1e14_per_cm2": {"Po": 1.81, "Tm": 5.44}, "method": "Learned potentials made this structure. NEP89 quenched the two films, and PET-MAD relaxed them, and then, with every mass set to 25 u, melted the middle of the stack at 5000 K, held it at 3200 K for 4.5 ps, cooled it to 1400 K in 9 ps and then to 100 K, and relaxed it. r²SCAN in our DFT code at 500 eV (PAW, Γ point, dipole correction) then relaxed it for up to 12 steps, towards 0.12 eV/Å. Atoms tagged 0 stayed where the potentials put them, and those tagged 2 moved as one body. The undoped stacks' and crystalline oxides' values were calculated beforehand in our DFT code, with the same PAW files. A threshold shift is the vacuum step of a blank, which is the same stack with a layer of HfO₂, less this stack's. The learned potential is poor for open 4f shells, so it melted Lu in place of Tm, and only the DFT relaxation tells the two apart. There Tm is trivalent, with its 4f electrons held in the core, so their levels are left out of the gap.", "check_against_measurements": "This method missed its check: for six elements, differences between mean shifts were 0.32 V off, where 0.25 was allowed and predicting no change gives 0.44. That supports a large change's direction, and not its size. The other quantities are unchecked. No measured shift was compared for Po. No measured shift was compared for Tm.", "limits": "There is no silicon channel, gate metal or fixed charge, and the layer was put at the interface by hand. The potentials have no explicit long-range electrostatics. PET-MAD's energies favour large dipoles more than r²SCAN's do, so it probably exaggerates differences between layers. The slab's free faces can set its gap. The melt's height is fixed by an assumed volume for each oxide, which the added thickness mostly repeats.", "note": "This is one small glass. Its step scatters from glass to glass by 0.6 to 1.2 V, depending on the layer, so only the mean of many is a prediction. A state's shares are as our DFT code divides it among the atoms, and another division would give other shares.", "caution": "Some of these results are doubtful; see the notes after them.", "zero_of_the_shifts": "The blank only adds HfO₂ to HfO₂, which should shift nothing, yet its vacuum step lies 0.26 ± 0.05 V from that of the stack with no layer, for an unknown cause. So the zero of these shifts is unsure by about that much, and those from the blank were mostly more negative than the measured ones.", "threshold_shift_of_all_cells_V": {"mean": -0.529, "standard_error": 0.073, "cells": 125, "mean_from_the_stack_with_no_layer": -0.262}, "r2SCAN": {"vacuum_step_hafnia_less_silica_eV": -0.698, "slab_gap_eV": 4.081, "highest_filled_state_shares": {"O": 0.96, "Si": 0.0, "Hf": 0.04, "Po": 0.0, "Tm": 0.0}, "lowest_empty_state_shares": {"O": 0.52, "Si": 0.08, "Hf": 0.03, "Po": 0.35, "Tm": 0.02}, "threshold_shift_V": -0.887, "largest_force_left_eV_per_angstrom": 0.79, "dopants": {"Po": {"effective_coordination_number": 3.0, "oxygen_bond_angstrom": 1.996, "share_of_its_oxygens_on_Si": 0.33, "share_of_its_oxygens_on_Hf": 0.5}, "Tm": {"effective_coordination_number": 5.65, "oxygen_bond_angstrom": 2.232, "share_of_its_oxygens_on_Si": 0.26, "share_of_its_oxygens_on_Hf": 0.7}}, "Si_O_Si_bridges": 44, "oxygens_on_one_Si": 8, "O_O_bonds": 0}, "structure_from_the_learned_potentials": {"cell_angstrom": [10.5, 10.5, 29.0], "elements": "O O Si O O O O Si O O O Si O O O Si O Si Si O O O O O O O Si O Si Si O O O Si O O Si O Si O Si O O O O Si O O Si O Si O O O O Si O O Si O O Si Si O O Si Si O Si Si O O O Hf O Hf O Hf Hf Hf Hf Hf O O O O O Hf O O O O O O O Hf O Hf O Hf O Hf O O Hf O Hf O Hf O O O Hf O O O O Hf O O O O O Hf O Hf Hf O O O Hf O Hf O O O O Hf O Hf O O O O Po Tm O Po O Tm O O Tm Tm O O O Tm O O Tm O O O O", "tags": "011101100111100111110100110110010101000001100110000011000111101100001101111222121222221211121211222122211122121111222122121211211211111122222121111111111111111111111", "positions_angstrom": [[8.967, 6.445, 8.127], [7.176, 1.178, 15.193], [9.31, 3.444, 13.436], [5.073, 7.007, 9.462], [9.405, 0.626, 8.013], [7.844, 8.895, 12.725], [9.426, 4.979, 10.355], [9.169, 3.607, 6.258], [5.308, 5.463, 5.299], [5.003, 4.518, 12.986], [8.351, 10.487, 10.487], [7.294, 9.927, 11.602], [10.14, 7.936, 12.973], [7.286, 8.563, 7.891], [1.901, 3.538, 7.54], [1.845, 9.918, 10.672], [7.789, 2.9, 13.171], [2.141, 4.25, 8.936], [9.586, 10.326, 9.437], [2.658, 9.334, 9.421], [4.008, 9.13, 7.38], [3.638, 4.844, 9.212], [6.119, 5.39, 7.732], [0.86, 5.498, 8.8], [2.82, 0.639, 11.151], [1.892, 1.998, 18.347], [3.455, 10.267, 8.375], [5.257, 2.118, 13.929], [1.136, 7.481, 12.639], [6.698, 5.622, 6.18], [3.082, 10.198, 5.218], [0.451, 0.135, 10.237], [2.336, 0.606, 7.551], [6.83, 1.686, 13.688], [7.866, 4.524, 5.833], [9.766, 2.917, 14.861], [9.377, 0.523, 6.386], [7.292, 7.122, 5.824], [1.704, 3.716, 5.937], [3.676, 7.601, 5.084], [1.979, 0.696, 5.956], [2.042, 7.424, 13.95], [6.039, 9.221, 10.821], [3.804, 6.419, 7.264], [4.608, 0.813, 8.898], [8.958, 8.547, 13.89], [4.543, 2.511, 11.366], [8.884, 2.026, 5.934], [8.414, 7.812, 8.801], [9.402, 3.874, 7.843], [4.685, 5.792, 8.455], [0.396, 0.261, 5.809], [5.623, 9.656, 18.2], [0.939, 6.008, 11.875], [2.661, 4.949, 5.374], [9.754, 5.168, 8.748], [0.123, 4.007, 5.576], [10.417, 3.349, 12.197], [4.304, 3.071, 12.911], [5.704, 6.884, 11.922], [7.642, 7.343, 10.148], [7.172, 8.71, 6.257], [10.207, 4.955, 11.787], [2.398, 2.864, 9.847], [8.358, 9.813, 5.888], [4.127, 9.036, 5.763], [3.829, 6.07, 5.681], [2.122, 2.226, 5.38], [6.082, 7.617, 10.548], [3.6, 1.778, 10.271], [5.762, 9.239, 5.591], [9.684, 8.744, 9.062], [3.501, 5.045, 15.878], [0.309, 3.212, 18.732], [3.607, 2.566, 16.48], [3.829, 9.472, 22.381], [0.328, 5.59, 23.861], [2.076, 1.635, 23.485], [0.354, 8.516, 18.465], [7.325, 4.228, 22.391], [5.608, 5.828, 19.8], [2.078, 6.887, 23.489], [9.068, 5.638, 21.91], [7.33, 8.036, 23.916], [9.065, 0.387, 21.898], [0.327, 8.033, 23.912], [3.877, 9.768, 20.231], [0.327, 4.224, 22.387], [9.228, 4.606, 18.213], [9.069, 7.245, 18.012], [2.119, 9.709, 18.372], [5.58, 8.357, 22.1], [6.048, 6.995, 18.074], [2.076, 5.637, 21.906], [0.978, 1.197, 15.791], [7.39, 8.452, 18.619], [7.325, 2.783, 23.914], [7.327, 9.474, 22.381], [9.074, 3.111, 22.098], [9.096, 5.916, 19.796], [9.076, 8.357, 22.097], [0.326, 9.473, 22.383], [7.322, 0.341, 23.856], [2.012, 4.451, 18.333], [3.778, 8.5, 18.383], [3.867, 1.758, 19.911], [9.073, 1.637, 23.484], [5.576, 3.111, 22.1], [2.078, 0.612, 19.818], [5.579, 5.64, 21.908], [5.59, 1.882, 17.995], [5.537, 6.777, 14.679], [5.24, 5.873, 16.448], [7.344, 1.762, 19.849], [3.829, 0.338, 23.854], [2.079, 3.108, 22.095], [0.328, 2.781, 23.907], [9.032, 0.662, 19.739], [5.574, 0.388, 21.896], [3.828, 8.032, 23.912], [7.301, 4.541, 20.134], [2.078, 8.358, 22.097], [7.34, 9.746, 20.213], [5.579, 6.887, 23.494], [0.283, 9.749, 20.164], [3.714, 3.141, 18.424], [5.575, 1.634, 23.484], [0.287, 7.052, 19.97], [3.817, 4.53, 20.253], [0.319, 0.34, 23.854], [5.6, 0.619, 19.721], [0.304, 4.528, 20.289], [2.098, 5.874, 19.772], [7.422, 7.1, 20.114], [9.482, 9.902, 14.618], [3.898, 7.039, 19.786], [7.324, 5.591, 23.872], [9.076, 6.888, 23.493], [3.824, 2.78, 23.914], [3.827, 4.224, 22.388], [2.074, 0.385, 21.901], [0.606, 5.159, 15.835], [3.827, 5.59, 23.863], [0.84, 8.626, 16.332], [1.67, 9.959, 14.999], [7.3, 3.359, 18.273], [9.209, 5.106, 13.136], [6.565, 5.783, 13.359], [4.015, 7.529, 16.682], [4.984, 1.105, 16.067], [3.511, 10.149, 15.801], [1.708, 8.694, 11.699], [1.978, 3.433, 15.374], [9.084, 5.817, 16.231], [6.755, 0.668, 12.46], [1.936, 7.178, 18.169], [2.836, 3.034, 13.51], [2.121, 6.671, 15.947], [5.308, 4.538, 18.195], [8.423, 7.382, 14.877], [9.302, 1.061, 15.949], [0.201, 1.792, 20.153], [9.221, 2.018, 17.955], [7.122, 4.869, 16.198], [9.022, 9.814, 18.139]]}, "structure_after_r2SCAN": {"cell_angstrom": [10.5, 10.5, 29.0], "elements": "O O Si O O O O Si O O O Si O O O Si O Si Si O O O O O O O Si O Si Si O O O Si O O Si O Si O Si O O O O Si O O Si O Si O O O O Si O O Si O O Si Si O O Si Si O Si Si O O O Hf O Hf O Hf Hf Hf Hf Hf O O O O O Hf O O O O O O O Hf O Hf O Hf O Hf O O Hf O Hf O Hf O O O Hf O O O O Hf O O O O O Hf O Hf Hf O O O Hf O Hf O O O O Hf O Hf O O O O Po Tm O Po O Tm O O Tm Tm O O O Tm O O Tm O O O O", "tags": "011101100111100111110100110110010101000001100110000011000111101100001101111222121222221211121211222122211122121111222122121211211211111122222121111111111111111111111", "positions_angstrom": [[8.967, 6.445, 8.127], [7.11, 1.206, 14.949], [9.218, 3.56, 13.333], [5.058, 7.041, 9.404], [9.405, 0.626, 8.013], [7.732, 9.12, 12.526], [9.342, 5.048, 10.323], [9.169, 3.607, 6.258], [5.308, 5.463, 5.299], [4.882, 4.679, 12.904], [8.316, 10.637, 10.36], [7.182, 10.115, 11.396], [10.012, 8.066, 12.75], [7.286, 8.563, 7.891], [1.901, 3.538, 7.54], [1.866, 9.929, 10.702], [7.692, 3.058, 13.068], [2.13, 4.254, 8.934], [9.599, 10.341, 9.426], [2.655, 9.342, 9.436], [4.008, 9.13, 7.38], [3.636, 4.833, 9.2], [6.119, 5.39, 7.732], [0.86, 5.498, 8.8], [2.835, 0.666, 11.152], [1.624, 2.82, 17.738], [3.455, 10.267, 8.375], [5.173, 2.254, 13.796], [1.026, 7.538, 12.635], [6.698, 5.622, 6.18], [3.082, 10.198, 5.218], [0.449, 0.11, 10.274], [2.336, 0.606, 7.551], [6.727, 1.811, 13.49], [7.866, 4.524, 5.833], [9.778, 2.997, 14.695], [9.377, 0.523, 6.386], [7.292, 7.122, 5.824], [1.704, 3.716, 5.937], [3.676, 7.601, 5.084], [1.979, 0.696, 5.956], [1.715, 7.35, 14.066], [5.989, 9.341, 10.599], [3.804, 6.419, 7.264], [4.608, 0.813, 8.898], [8.877, 8.821, 13.646], [4.484, 2.64, 11.29], [8.884, 2.026, 5.934], [8.414, 7.812, 8.801], [9.402, 3.874, 7.843], [4.685, 5.792, 8.455], [0.396, 0.261, 5.809], [5.436, 10.279, 17.798], [0.876, 6.103, 11.8], [2.661, 4.949, 5.374], [9.754, 5.168, 8.748], [0.123, 4.007, 5.576], [10.339, 3.471, 12.115], [4.196, 3.22, 12.82], [5.646, 7.066, 11.853], [7.617, 7.386, 10.141], [7.172, 8.71, 6.257], [10.135, 5.073, 11.733], [2.341, 2.857, 9.826], [8.358, 9.813, 5.888], [4.127, 9.036, 5.763], [3.829, 6.07, 5.681], [2.122, 2.226, 5.38], [6.049, 7.719, 10.462], [3.577, 1.811, 10.243], [5.762, 9.239, 5.591], [9.675, 8.751, 9.083], [3.439, 5.115, 16.029], [0.124, 4.092, 18.244], [3.458, 2.578, 16.08], [3.645, 10.26, 22.074], [0.144, 6.379, 23.554], [1.892, 2.423, 23.178], [0.117, 9.17, 18.301], [7.141, 5.016, 22.084], [5.42, 6.512, 19.529], [1.894, 7.676, 23.182], [8.884, 6.426, 21.602], [7.146, 8.824, 23.609], [8.881, 1.175, 21.591], [0.143, 8.822, 23.605], [3.681, 10.534, 19.836], [0.143, 5.013, 22.08], [8.907, 5.303, 17.999], [8.904, 7.912, 17.78], [1.788, 10.483, 18.069], [5.396, 9.146, 21.793], [6.092, 7.495, 17.688], [1.892, 6.425, 21.599], [0.889, 1.22, 15.533], [7.2, 9.081, 18.322], [7.141, 3.571, 23.607], [7.143, 10.262, 22.074], [8.89, 3.9, 21.79], [8.886, 6.639, 19.553], [8.892, 9.146, 21.79], [0.142, 10.261, 22.076], [7.138, 1.129, 23.548], [1.96, 5.292, 18.104], [3.473, 9.258, 17.968], [3.637, 2.522, 19.361], [8.889, 2.425, 23.176], [5.391, 3.899, 21.793], [1.854, 1.464, 19.43], [5.394, 6.428, 21.601], [5.527, 2.452, 17.601], [5.292, 7.051, 14.431], [5.123, 6.333, 16.276], [7.149, 2.468, 19.609], [3.645, 1.126, 23.547], [1.895, 3.896, 21.788], [0.143, 3.569, 23.6], [8.874, 1.424, 19.421], [5.39, 1.176, 21.589], [3.644, 8.82, 23.605], [7.136, 5.272, 19.899], [1.893, 9.146, 21.79], [7.133, 10.477, 19.858], [5.395, 7.675, 23.187], [0.025, 10.526, 19.89], [3.556, 3.77, 17.678], [5.391, 2.422, 23.177], [0.073, 7.8, 19.782], [3.679, 5.362, 20.03], [0.135, 1.128, 23.547], [5.397, 1.312, 19.398], [0.131, 5.27, 19.938], [2.043, 6.626, 19.578], [7.206, 7.853, 19.87], [9.478, 10.182, 14.279], [3.841, 7.83, 19.438], [7.14, 6.379, 23.564], [8.892, 7.676, 23.186], [3.64, 3.568, 23.607], [3.643, 5.012, 22.081], [1.89, 1.173, 21.594], [0.336, 5.094, 16.134], [3.643, 6.378, 23.556], [0.557, 8.875, 16.142], [1.606, 10.004, 14.859], [7.127, 3.962, 18.061], [9.144, 5.234, 13.093], [6.412, 5.942, 13.3], [3.769, 7.758, 16.597], [4.984, 1.22, 15.938], [3.387, 10.204, 15.86], [1.772, 8.749, 11.801], [1.624, 3.289, 15.19], [8.882, 6.246, 16.036], [6.612, 0.885, 12.195], [1.766, 7.944, 18.035], [2.71, 3.163, 13.369], [1.92, 6.668, 16.164], [5.194, 5.088, 18.004], [8.261, 7.749, 14.673], [9.186, 1.198, 15.826], [0.08, 2.584, 19.699], [9.028, 2.676, 17.633], [6.994, 5.279, 15.855], [8.836, 10.495, 17.788]]}, "notes_on_the_results": {"known_limit": "Where our DFT code holds a lanthanide's 4f shell in the core, it uses pslibrary's PAW files with an added f projector. That projector was set by agreement with VASP, so a repeat in VASP isn't wholly independent. "}, "run_times": ["melt and quench of 2 cells with the learned potential PET-MAD, 64 runs (165 atoms): 2,279 to 7,648 s each on 4 vCPUs (AMD EPYC, Intel Xeon).", "r²SCAN relaxation in our DFT code, 127 runs (165 atoms): 363 to 1,879 s each on 16 vCPUs (AMD EPYC, Intel Xeon).", "HSE06 single point in our DFT code, 4 runs (165 atoms): 775 to 1,304 s each on 16 vCPUs (AMD EPYC, Intel Xeon)."]}